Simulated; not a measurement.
{"formula": "CuZnP2O7", "space_group": "P2_1/c", "property": "Bader charges", "method": {"name": "r²SCAN+U (U = 3 eV on Cu), with Bader's analysis of the density", "program": "our DFT code", "known_error": "In our tests on over 100 crystals, our DFT code's and VASP's mean charges of an element differed by 0.01 e in the median, and by about 0.3 e at most, in perchlorates, where our DFT code's match a calculation with all the electrons."}, "notes": ["Sites are numbered by element in the order of the structure's list, and are given only where an element's atoms differ by 0.05 e or more.", "A Bader charge is not an oxidation state: in a salt it's usually smaller, and in an alloy it also counts how the atoms share the space.", "Our own script averages the atoms' charges, and gives any maximum of the density on a bond between two like atoms of a non-metal or metalloid to those atoms.", "The remaining notes are on the crystal's structure and ground state.", "In our tests on ten oxides and oxychlorides of divalent Cu, the gap in r²SCAN with a U missed measured ones by 0.4 eV on average, and was from 1.0 too narrow to 0.4 too wide.", "r²SCAN+U can choose the wrong magnetic order, or give one to a crystal that really has none."], "structure": {"cell": {"a": 6.901, "b": 8.23, "c": 9.053, "beta": 111.91}, "sites": [["Cu", "4e", 0.2133, 0.0596, 0.3399], ["Zn", "4e", 0.2642, 0.0657, 0.8932], ["P", "4e", 0.0443, 0.7266, 0.9732], ["P", "4e", 0.447, 0.7333, 0.2623], ["O", "4e", 0.0014, 0.5881, 0.8527], ["O", "4e", 0.0673, 0.6105, 0.405], ["O", "4e", 0.1205, 0.235, 0.4508], ["O", "4e", 0.2566, 0.6714, 0.1091], ["O", "4e", 0.3696, 0.2413, 0.295], ["O", "4e", 0.3994, 0.605, 0.8166], ["O", "4e", 0.4808, 0.5981, 0.3842]], "relaxed_in": "r²SCAN+U (U = 3 eV on Cu)", "starting_structure": "a calculated one from the Alexandria database"}, "values": {"mean_charges_e": {"Cu": 1.35, "Zn": 1.48, "P": 3.89, "O": -1.52}, "charges_of_unlike_sites_e": {"O1": -1.48, "O2": -1.53, "O3": -1.48, "O4": -1.62, "O5": -1.48, "O6": -1.51, "O7": -1.51}, "mean_basin_volumes_Å3": {"Cu": 10.2, "Zn": 9.1, "P": 2.7, "O": 13.5}}, "ground_state": {"method": "r²SCAN+U", "program": "our DFT code", "energy_above_hull_meV_per_atom": 0, "magnetic_order": "antiferromagnetic"}, "run_times": {"this_property": ["Our DFT code, r²SCAN+U single point with Bader charges (44 atoms, 90 k-points, spin-polarised): 5.1 min on 16 vCPUs (Intel Xeon)."]}}